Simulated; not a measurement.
{"formula": "Ba2NiPt", "space_group": "R3m", "property": "Bader charges", "method": {"name": "r²SCAN+rVV10, with Bader's analysis of the density", "program": "our DFT code", "known_error": "In our tests on over 100 crystals, our DFT code's and VASP's mean charges of an element differed by 0.01 e in the median, and by about 0.3 e at most, in perchlorates, where our DFT code's match a calculation with all the electrons."}, "notes": ["A Bader charge is not an oxidation state: in a salt it's usually smaller, and in an alloy it also counts how the atoms share the space.", "Our own script averages the atoms' charges, and gives any maximum of the density on a bond between two like atoms of a non-metal or metalloid to those atoms.", "Electrons between the atoms, as in an electride, count as an atom's unless the density has a maximum there.", "The values leave out spin–orbit coupling."], "caution": "The crystal's structure or ground state is in some doubt; see the notes after the results.", "values": {"mean_charges_e": {"Ba": 0.87, "Ni": -0.33, "Pt": -1.33}, "mean_basin_volumes_Å3": {"Ba": 43.4, "Ni": 18.8, "Pt": 29.1}, "electrons_outside_the_atoms_per_formula_unit": 0.07}, "structure": {"cell": {"a": 4.339, "c": 25.281}, "sites": [["Ba", "3a", 0, 0, 0], ["Ba", "3a", 0, 0, 0.1633], ["Ni", "3a", 0, 0, 0.4148], ["Pt", "3a", 0, 0, 0.7485]], "relaxed_in": "r²SCAN+rVV10", "starting_structure": "a calculated one from the Alexandria database"}, "ground_state": {"method": "r²SCAN+rVV10", "program": "our DFT code", "energy_above_hull_meV_per_atom": 88, "magnetic_order": "ferromagnetic", "kind_of_order_is_decided_in_this_method": false}, "notes_on_the_results": {"notes": ["The density has maxima away from the nuclei, whose 0.07 electrons per formula unit belong to no atom.", "The remaining notes are on the crystal's structure and ground state.", "The magnetic order is undecided, since the lowest states are too close to rank with confidence. DFT often gives a metal weak moments that the real one lacks, so this one's may not be real."]}, "run_times": {"this_property": ["Our DFT code, r²SCAN+rVV10 single point with Bader charges (4 atoms, 2,048 k-points, spin-polarised): 77 s on 16 vCPUs (Intel Xeon)."]}}